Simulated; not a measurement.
{"formula": "Bi6WO12", "space_group": "R-3", "property": "surface energy and band edges", "of": {"face": "(1 0 -1 0)", "termination": "Bi, with BiO (out of BiO2) at 0.38 Å, half a plane of O at 0.66 Å, O (out of BiO2) at 0.99 Å and BiO2 at 1.76 Å beneath it as cut"}, "method": {"name": "r²SCAN on a slab, with HSE06 for the band edges that are marked so", "program": "dft", "known_error": "In our tests on ten faces, ionisation energies were on average 0.4 eV off in HSE06 and 0.8 in r²SCAN, and up to 1.1 and 1.7 too low (MgO), and seven faces' affinities 0.3 and 0.4 eV off on average, and up to 0.9 and 1.2; the surface energy is untested."}, "notes": ["Layers, chains or molecules can stay where the learned potential left them, with forces under the limit, so the outer atoms' moves are unsure.", "The cut isn't flat, but goes round some atoms.", "The cut breaks only long contacts, 24.6 Bi–O (2.70 to 2.94 Å) per nm², for the two new faces together.", "The slab is bare and stoichiometric. A learned potential (PET-OMat) chose its cut and starting positions, from which r²SCAN relaxed it, with its middle held. A reconstruction may have been missed.", "The remaining notes are on the crystal's structure and ground state.", "With spin–orbit coupling a gap in r²SCAN is usually too narrow, so it needn't be nearer the real one than the gap without."], "structure": {"cell": {"a": 10.446, "c": 9.353}, "sites": [["Bi", "18f", 0.0466, 0.2374, 0.6599], ["W", "3a", 0, 0, 0], ["O", "18f", 0.0409, 0.1686, 0.8835], ["O", "18f", 0.0393, 0.1994, 0.3861]], "relaxed_in": "r²SCAN", "starting_structure": "a calculated one from the Alexandria database", "slab": {"atoms": 114, "thickness_A": 18.1, "surface_cell": {"a": 9.35, "b": 10.45, "gamma": 90.0}}}, "values": {"surface_energy_J_per_m2": 0.31, "ionisation_energy_eV": 4.76, "electron_affinity_eV": 2.05, "ionisation_energy_hse06_eV": 5.18, "electron_affinity_hse06_eV": 1.76, "gap_at_face_eV": 2.71, "tensile_surface_stress_averaged_over_directions_N_per_m": 0.5, "outer_atoms_move_out_from_slab_middle_A": {"Bi": -0.15}}, "ground_state": {"method": "r²SCAN", "program": "dft", "energy_above_hull_meV_per_atom": 13, "magnetic_order": "none"}, "notes_on_the_results": {"notes": ["The values leave out spin–orbit coupling, which takes the crystal's gap from 2.71 to 2.18 eV, and can move both band edges.", "The remaining notes are on the crystal's structure and ground state.", "Without spin–orbit coupling, a wide gap in r²SCAN of an oxide of Bi is typically within about 10% of the measured edge of absorption."]}, "run_times": {"this_property": ["The learned potential PET-OMat, first guess at the structure, which DFT may not use (19 atoms): 10 s on 4 vCPUs (AMD EPYC).", "The learned potential PET-OMat, screening and relaxations of candidate slabs, 3 runs (at most 128 atoms): from 90 s (1 face) to 6.5 min (14 faces) on 16 vCPUs, summing to 9.7 min.", "r²SCAN relaxation in a fixed cell, 6 runs (cell with vacuum): from 20 s (38 atoms, 6 k-points, 6 steps) to 2.6 min (171 atoms, 2 k-points, 7 steps) on 16 vCPUs (AMD EPYC), summing to 7.4 min.", "r²SCAN single point, 9 runs: from 14 s (19 atoms, 78 k-points) to 2.1 min (171 atoms, 6 k-points, cell with vacuum) on 16 vCPUs (AMD EPYC), summing to 6.5 min.", "r²SCAN single point, 3 runs: from 16 s (19 atoms, 48 k-points) to 29 s (38 atoms, 4 k-points, cell with vacuum) on 4 vCPUs (AMD EPYC), summing to 62 s.", "r²SCAN single point with band energies, 3 runs (cell with vacuum): from 44 s (57 atoms, 9 k-points, bands at 20 k-points) to 4.3 min (171 atoms, 6 k-points, bands at 14 k-points) on 16 vCPUs (AMD EPYC), summing to 6.4 min.", "r²SCAN single point with band energies, 2 runs (19 atoms, bands at 1 k-point): 8 s (3×3×3 k-mesh) and 13 s (54 k-points) on 4 vCPUs (AMD EPYC).", "HSE06 single point with band energies (19 atoms, 54 k-points, bands at 4 k-points): 43 s on 16 vCPUs (AMD EPYC).", "HSE06 single point, 2 runs (cell with vacuum): 34 min (76 atoms, 4 k-points) and 69 min (114 atoms, 2 k-points) on 32 vCPUs.", "HSE06 single point (38 atoms, 4 k-points, cell with vacuum): 11 min on 16 vCPUs (AMD EPYC).", "Together these used 66 vCPU-hours.", "These runs were for 3 cuts of its faces together."]}}